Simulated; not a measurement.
{"formula": "YCr6P4", "space_group": "P-6m2", "property": "Bader charges", "method": {"name": "r²SCAN, with Bader's analysis of the density", "program": "our DFT code", "known_error": "In our tests on over 100 crystals, our DFT code's and VASP's mean charges of an element differed by 0.01 e in the median, and by about 0.3 e at most, in perchlorates, where our DFT code's match a calculation with all the electrons."}, "notes": ["Sites are numbered by element in the order of the structure's list, and are given only where an element's atoms differ by 0.05 e or more.", "A Bader charge is not an oxidation state: in a salt it's usually smaller, and in an alloy it also counts how the atoms share the space.", "Our own script averages the atoms' charges, and gives any maximum of the density on a bond between two like atoms of a non-metal or metalloid to those atoms.", "Electrons between the atoms, as in an electride, count as an atom's unless the density has a maximum there.", "The remaining notes are on the crystal's structure and ground state.", "r²SCAN puts the magnetic metals Cr, Fe and Co too low in energy beside many of their compounds, so one that has been made can seem unstable, most of all where that element is among its competing phases.", "r²SCAN can give a metal moments that are too large, or that the real one lacks, and can choose the wrong order.", "r²SCAN's large moments on Cr made several metals' volumes over 5% too large in our tests."], "caution": "The crystal's structure or ground state is in some doubt; see the notes after the results.", "structure": {"cell": {"a": 7.099, "c": 3.624}, "sites": [["Y", "1a", 0, 0, 0], ["Cr", "3j", 0.5388, 0.4612, 0], ["Cr", "3k", 0.2078, 0.7922, 0.5], ["P", "1c", "1/3", "2/3", 0], ["P", "3k", 0.8206, 0.1794, 0.5]], "relaxed_in": "r²SCAN", "starting_structure": "a guess, made by putting other elements into a structure that a learned potential had relaxed, and scaling its cell"}, "values": {"mean_charges_e": {"Y": 1.72, "Cr": 0.73, "P": -1.52}, "charges_of_unlike_sites_e": {"Cr1": 0.81, "Cr2": 0.64, "P1": -1.61, "P2": -1.49}, "mean_basin_volumes_Å3": {"Y": 14.1, "Cr": 11.3, "P": 19.2}}, "ground_state": {"method": "r²SCAN", "program": "our DFT code", "energy_above_hull_meV_per_atom": 35, "magnetic_order": "antiferromagnetic"}, "notes_on_the_results": {"notes": ["The remaining notes are on the crystal's structure and ground state.", "A non-collinear magnetic order, of which none was calculated, is likely to be lower.", "In its magnetic order, a distortion strains the crystal by up to 0.3% and shifts atoms by up to 0.08 Å, which is averaged out in the structure that is given."]}, "run_times": {"this_property": ["Our DFT code, r²SCAN single point with Bader charges (22 atoms, 270 k-points, spin-polarised): 93 s on 16 vCPUs (AMD EPYC)."]}}